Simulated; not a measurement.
{"formula": "Ba4IrSe", "space_group": "C2/m", "property": "orbital make-up of the electronic states", "method": {"name": "r²SCAN+rVV10, with Löwdin's projections of the states", "program": "our DFT code", "known_error": "In our tests on 61 crystals, our DFT code and VASP agreed within 0.05 eV on a centre and 1 point on a share nine times in ten, but another choice of orbitals often changes a share by 10 to 60% of itself, and typically moves a centre by 0.1 eV, or by 0.3 for an early metal's d and 0.7 for a metal's p."}, "notes": ["Our DFT code projects the states on free atoms' orbitals, made orthogonal by Löwdin's method, and our own script averages over energy, so counts and shares are approximate.", "A shell's centre is the mean energy of the middle 80% of its filled states, over all its element's atoms, and its marks are the means around their 10% and 90% points. Its count includes its share of the bonds, so a formally empty shell has one too.", "Energies are from the Fermi level, and states are counted down to −12 eV, or −17 for Ba 5p and Se 4p. A shell may have gaps between its marks, so its centre is a mean and needn't be a level. Weight in a distant band can pull a mark far out, and the centre too.", "Densities of states are of both spins, and are converged to about 5%, except beside narrow peaks and in dips. Those at the Fermi level are averaged over about 0.1 eV, so beside a steep edge they take in its tail.", "The rest of the states lies in shells that aren't named, such as most elements' outer s, or in no orbital, as between the atoms. Most metals' empty p shells aren't projected on, so their neighbours' counts and shares take in part of that weight.", "The empty d shell of Ba is projected on for the shares, and not for the counts.", "The d shell of Ba is wide enough to take in part of the neighbours' states, so its weight at the Fermi level can be too high.", "These states are calculated without spin–orbit coupling, which would split Ba 5p, Ir 5d and Se 4p."], "values": {"filled_shells": {"Ba 5p": {"electrons_per_atom": 6.0, "centre_eV": -14.2, "lower_mark_eV": -14.7, "upper_mark_eV": -13.7}, "Ir 5d": {"electrons_per_atom": 8.9, "centre_eV": -1.91, "lower_mark_eV": -2.2, "upper_mark_eV": -1.6}, "Se 4p": {"electrons_per_atom": 5.5, "centre_eV": -3.52, "lower_mark_eV": -3.8, "upper_mark_eV": -3.2}}, "states_at_the_fermi_level_per_eV_per_atom": 0.51, "mean_states_per_eV_per_atom_in_ranges_from_the_fermi_level": {"−1.5 to 0 eV": 0.37, "−0.3 to 0 eV": 0.66, "0 to 0.3 eV": 0.67, "0 to 1.5 eV": 1.0}, "shares_at_the_fermi_level_percent": {"Ba 5d": 63, "Se 4p": 3, "Ir 5d": 3, "the rest": 31}, "states_at_the_fermi_level_per_eV_per_atom_of_its_element": {"Ba 5d": 0.48, "Ir 5d": 0.089, "Se 4p": 0.1}}, "structure": {"cell": {"a": 15.542, "b": 4.558, "c": 8.062, "beta": 101.07}, "sites": [["Ba", "4i", 0.1102, 0, 0.346], ["Ba", "4i", 0.3895, 0, 0.1174], ["Ir", "2a", 0, 0, 0], ["Se", "2d", 0, 0.5, 0.5]], "relaxed_in": "r²SCAN+rVV10", "starting_structure": "a calculated one from the Alexandria database"}, "ground_state": {"method": "r²SCAN+rVV10", "program": "our DFT code", "energy_above_hull_meV_per_atom": 90, "magnetic_order": "none"}, "notes_on_the_results": {"notes": ["Within 1.5 eV of the Fermi level the density of states, per eV and atom and averaged over about 0.1 eV, is highest (1.41) at +0.70 eV. Unaveraged, it is under 0.002, as in a gap or a very light band, from about −1.42 to −1.12 eV."]}, "run_times": {"this_property": ["Our DFT code, r²SCAN+rVV10 single point with density of states, 2 runs (6 atoms, 320 k-points, 2,025-point k-mesh for the density of states, spin-polarised): 2.1 to 2.6 min each on 16 vCPUs (AMD EPYC).", "Of these, the runs added for the analysis of the shells (methods run: r²SCAN+rVV10) used 42 vCPU-minutes.", "Of these, the runs added for the analysis of the Fermi level (methods run: r²SCAN+rVV10) used 34 vCPU-minutes.", "A calculation may also rest on runs that weren't added for it."]}}